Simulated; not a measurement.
{"formula": "W2MoSe2S4", "space_group": "P-6m2", "property": "point defect", "of": {"defect": "Sm on W's site"}, "method": {"name": "HSE06 supercell at one k-point, with the atoms held where r²SCAN+rVV10 left them after a search in PBEsol, and corrected for its size, with the 4f electrons of Sm held in the core, as many as Sm³⁺ has", "program": "VASP 6.6.1, with our DFT code for the band gap and the permittivities, and pydefect 0.10.1 for the correction", "known_error": "This sort of defect wasn't checked systematically, but donors' levels deeper than 0.1 eV were 0.3 eV from measured ones on average, and anion vacancies' 0.5 eV; any level at which the 4f shell of Sm gains or loses an electron is missing, and so is any charge that needs one."}, "notes": ["Charges from +1 to −1 were calculated, in a supercell of 81 atoms whose images lie 9.6 Å apart. There, at one mean-value k-point, away from Γ, VASP relaxed eleven defect structures with PBEsol, and then, with r²SCAN+rVV10, the best at each charge that the defect held. A relaxation stops, often at its first step in the second functional, once it is predicted to gain under 4 meV more in the first or 8 meV in the second, and that gain is counted. One that runs out of steps may have up to 50 meV left. The size correction (after Kumagai and Oba) uses a static permittivity of 5.1 to 14.0 by axis.", "The 4f electrons of Sm are held in the core, so any band edge, level or trapping that they would bring is left out.", "No charge more negative than −1 was calculated, though it may reach one, so a level may be missing. This Sm has three valence electrons fewer than the W that it replaces, so the defect could take electrons as far as a charge of −3, and may well have further acceptor levels. Only the nearest neighbours are listed, so longer bonds may be left out.", "The remaining notes are on the crystal's structure and ground state.", "The gap in r²SCAN+rVV10 is typically 20 to 30% too narrow, by our tests."], "caution": "Some of these results are doubtful; see the notes after them.", "values": {"host_band_gap_eV": 1.48, "stable_charges": [0, -1], "further_charges_may_be_stable": true, "transition_levels": [{"charges": "0/-1", "above_valence_band_eV": 0.24, "below_conduction_band_eV": 1.23}]}, "structure": {"cell": {"a": 3.21, "c": 19.655}, "sites": [["W", "2g", 0, 0, 0.327], ["Mo", "1c", "1/3", "2/3", 0], ["Se", "2g", 0, 0, 0.086], ["S", "2h", "1/3", "2/3", 0.2481], ["S", "2h", "1/3", "2/3", 0.4058]], "relaxed_in": "r²SCAN+rVV10", "starting_structure": "a calculated one from the Alexandria database"}, "ground_state": {"method": "r²SCAN+rVV10", "program": "our DFT code", "energy_above_hull_meV_per_atom": 20, "magnetic_order": "none"}, "notes_on_the_results": {"notes": ["VASP then ran HSE06 on three of the defect's structures and on the perfect cell, with the atoms held. Those are the states that were stable in r²SCAN or might become so, and the hybrid hasn't tested any other charge. The valence-band top is the perfect cell's highest level, moved by r²SCAN's step from its k-point to the true top, and the gap of 1.5 eV is HSE06's by our DFT code. These values leave out spin–orbit coupling, which narrows the ground state's gap by 0.05 eV.", "As the Fermi level rises through the gap, the defect's charge goes from 0 to −1. (0/−1) lies 0.24 eV above the valence-band top and 1.23 eV below the conduction-band bottom. No positive state was found to be stable in the gap (though the crossing (+1/0) lies only 0.14 eV inside the valence band).", "Counting from the valence-band top, the study from r²SCAN+rVV10's energies, in the same gap, has (0/−1) at 0.28 eV.", "At a charge of −1, it has 6 S at 2.63 Å, where W had 6 S at 2.42 Å. At a charge of 0, with one unpaired electron and 72% of the atoms' spin on four W, it has 6 S at 2.64 Å, where W had 6 S at 2.42 Å.", "In r²SCAN another spin lay about as low at a charge of −1. The hybrid wasn't run with that spin, so such a charge may be more stable than it seems here."]}, "run_times": {"this_property": ["Our DFT code, r²SCAN single point, 2 runs (9 atoms): 16 s (98 k-points) and 18 s (288 k-points) on 4 vCPUs (AMD EPYC).", "Our DFT code, r²SCAN single point with band energies, 3 runs (9 atoms, 98 k-points): from 13 s (bands at 28 k-points) to 22 s (bands at 67 k-points) on 4 vCPUs (AMD EPYC), summing to 48 s.", "Our DFT code, HSE06 single point with band energies (9 atoms, 162 k-points, bands at 1 k-point): 62 s on 16 vCPUs (Intel Xeon).", "Our DFT code, r²SCAN single point with band energies (9 atoms, 162 k-points, bands at 4 k-points): 8 s on 4 vCPUs (Intel Xeon).", "Our DFT code, r²SCAN DFPT Γ-point phonons, permittivity and Born charges with their ground state (9 atoms, 200 k-points, further k-points of its own for the field's response): 52 s on 16 vCPUs (Intel Xeon).", "pydefect, finite-size charge corrections, 14 runs: 2 to 4 s each on 4 vCPUs, summing to 35 s.", "Its runs, timed or not, include those on the perfect crystal, and the semilocal search for the defect's structures."]}}